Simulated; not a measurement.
{"formula": "Sr3RhAg", "space_group": "P2_1/c", "property": "relaxed structure and formation energy", "method": {"name": "r²SCAN", "program": "dft", "known_error": "On alloys and other crystals with few anions or none in our tests, it missed measured formation enthalpies by 0.05 eV per atom and volumes by 1.5% on average. Its competing phases and elements may have used any of our builds. Put on one zero, their energies agreed within 0.13 meV per atom in nine of ten, but about one magnetic run in fifty ended in another state."}, "notes": ["The hull is built from a list of measured and predicted phases of these elements, in the same method. Most of those were relaxed by a learned potential and then loosely by DFT, which in a few left the potential's cell as it was.", "In our tests the cohesive energies of 22 transition metals missed by 0.4 eV per atom on average, and a compound carries its elements' errors in proportion.", "The states at the Fermi level are averaged over about 0.1 eV.", "A label such as Sr1 counts that element's sites, in the structure's order.", "The formation energy is relative to fcc Sr (ferromagnetic in r²SCAN, unlike the real metal; the moments lower that metal by about 8 meV per Sr atom), fcc Rh and fcc Ag.", "Our list of phases has no other structure of this formula, so none was compared."], "structure": {"cell": {"a": 9.774, "b": 7.886, "c": 9.091, "beta": 108.38}, "sites": [["Sr", "4e", 0.0435, 0.0251, 0.2147], ["Sr", "4e", 0.27, 0.655, 0.1086], ["Sr", "4e", 0.3343, 0.1875, 0.9961], ["Rh", "4e", 0.0605, 0.1525, 0.5315], ["Ag", "4e", 0.4154, 0.5312, 0.8399]], "relaxed_in": "r²SCAN", "before_relaxation": {"source": "a calculated one from the Alexandria database", "space_group": "P2_1/c", "cell": {"a": 9.706, "b": 7.994, "c": 8.919, "beta": 106.9}, "sites": [["Sr", "4e", 0.044, 0.0202, 0.2132], ["Sr", "4e", 0.2661, 0.6533, 0.0999], ["Sr", "4e", 0.3352, 0.1867, 0.9741], ["Rh", "4e", 0.0679, 0.1574, 0.5362], ["Ag", "4e", 0.4207, 0.537, 0.8257]]}}, "values": {"formation_energy_eV_per_atom": -0.21, "energy_above_hull_meV_per_atom": 33, "cohesive_energy_eV_per_atom": 2.95, "band_gap_eV": 0.0, "states_at_fermi_level_per_eV_per_atom": 0.52, "unenhanced_sommerfeld_coefficient_mJ_per_K2_per_mol_of_atoms": 1.22, "density_g_per_cm3": 4.73, "volume_Å3_per_atom": 33.25, "magnetic_order": "none", "dimensions_of_bonding": 3, "is_polar": false, "nearest_neighbours_Å": {"Rh–Rh": 2.66, "Ag–Ag": 2.9, "Sr–Rh": 3.01}, "neighbours": {"Sr1": "4 Rh (3 at 3.01 to 3.13 and 1 at 3.64 Å), 1 Ag at 3.48 Å and 9 Sr at 3.75 to 4.15 Å", "Sr2": "2 Rh at 3.08 and 3.11 Å, 3 Ag (1 at 3.27, 1 at 3.30 and 1 at 3.34 Å) and 4 Sr at 3.84 to 4.02 Å", "Sr3": "1 Rh at 3.07 Å, 3 Ag (1 at 3.27, 1 at 3.29 and 1 at 3.44 Å) and 3 Sr (1 at 3.90, 1 at 3.93 and 1 at 3.96 Å)", "Rh": "1 Rh at 2.66 Å and 7 Sr (6 at 3.01 to 3.13 and 1 at 3.64 Å)", "Ag": "1 Ag at 2.90 Å and 7 Sr at 3.27 to 3.48 Å"}, "lowest_mixture_of_other_formulas": [{"formula": "Sr5Rh2Ag", "space_group": "I4/mcm", "share_of_atoms": 0.8, "formation_energy_eV_per_atom": -0.232, "structure_is_by_analogy": true}, {"formula": "SrAg", "space_group": "Pnma", "share_of_atoms": 0.2, "formation_energy_eV_per_atom": -0.289, "structure_is_from": "the Materials Project"}], "energy_above_that_mixture_meV_per_atom": 33}, "notes_on_the_results": {"notes": ["DFT reaches this structure both by itself and after a learned potential has taken the relaxation's first steps. No distortion of lower symmetry was looked for, except any that an order of spins or orbitals brings, so the crystal may be unstable against one.", "No lower state came from starting with parallel or opposed spins."]}, "run_times": {"relaxation_and_ground_state": ["The learned potential PET-MAD, first guess at the structure, which DFT may not use (20 atoms): 18 s on 4 vCPUs (AMD EPYC).", "r²SCAN single point, 2 runs (20 atoms, 18 k-points, spin-polarised): 2.1 to 3.9 min each on 4 vCPUs (Intel Xeon).", "r²SCAN single point, 11 runs: from 9 s (20 atoms, 60 k-points, light settings) to 4.5 min (40 atoms, 32 k-points, spin-polarised, light settings) on 16 vCPUs, summing to 14 min.", "r²SCAN relaxation, 2 runs (20 atoms): 38 s (24 k-points, 5 steps) and 44 s (60 k-points, 4 steps) on 16 vCPUs (Intel Xeon).", "r²SCAN single point with band energies (20 atoms, 72 k-points, bands at 136 k-points): 44 s on 16 vCPUs (Intel Xeon).", "Together these used 4.7 vCPU-hours."]}}